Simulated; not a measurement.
{"formula": "K2CdCr2O8·2H2O", "space_group": "P-1", "property": "lattice thermal conductivity", "of": {"temperature_K": 600}, "method": {"name": "the phonons' Boltzmann equation with three-phonon, four-phonon and isotope scattering, and wave-like tunnelling between branches, on forces from r²SCAN", "program": "The DFT code, phono3py 4.13 and FourPhonon 1.3, with our own scripts for the force constants", "known_error": "In our tests near 300 K, some in PBEsol, crystals that were too anharmonic for this method or had imaginary modes came out at 0.3 to 4 times the measured value."}, "notes": ["The crystal is taken as perfectly ordered, and any mixing of its elements on one kind of site, as in a solid solution, would usually lower the conductivity, and greatly if their masses differ widely.", "An element's sites are numbered in the order in which the structure lists them.", "Wavevectors q are in the reciprocal axes of the conventional cell.", "The remaining notes are on the crystal's structure and ground state.", "In a chromate or an alkali metal's vanadate, the gap in r²SCAN can be too wide, as four were by 15 to 23% in our tests."], "caution": "Some of these results are doubtful; see the notes after them.", "structure": {"cell": {"a": 5.906, "b": 6.417, "c": 7.573, "alpha": 109.42, "beta": 96.54, "gamma": 109.66}, "sites": [["K", "2i", 0.3532, 0.7043, 0.241], ["Cd", "1a", 0, 0, 0], ["Cr", "2i", 0.3234, 0.6531, 0.7595], ["O", "2i", 0.0681, 0.9727, 0.2895], ["O", "2i", 0.1101, 0.6805, 0.8799], ["O", "2i", 0.2395, 0.366, 0.6202], ["O", "2i", 0.355, 0.8118, 0.6314], ["O", "2i", 0.4103, 0.26, 0.0829], ["H", "2i", 0.0621, 0.1474, 0.6832], ["H", "2i", 0.1254, 0.1276, 0.4016]], "relaxed_in": "r²SCAN", "starting_structure": "a calculated one from the Open Quantum Materials Database"}, "values": {"conductivity_W_per_m_K": null}, "ground_state": {"method": "r²SCAN", "program": "dft", "energy_above_hull_meV_per_atom": 0, "magnetic_order": "none"}, "notes_on_the_results": {"notes": ["The conductivity isn't settled, since the calculation gives its phonons a mean width of 18.1% of their frequencies, counting none as over 100%, which is too wide for the method, whose limit is 8%. That width may be the method's error, since the crystal has stiff bonds, with phonons up to 3411 cm⁻¹, and where such bonds swing, as in a molecular ion, this method can overstate four-phonon scattering. Without four-phonon scattering, whose calculated rates are unsure once they are so high, the mean width would be 5.6%. The fitted force constants give no imaginary phonon.", "The solution itself came to 1.22 W/(m K), as a mean over directions. That and the figures below may be far off, and count as no values. In our tests, crystals that were too anharmonic mostly came out at 0.4 to 0.9 times their measured conductivities, but CuI at 4 times. The force constants were fitted to the forces in 142 randomly displaced supercells, with Born charges found by perturbation theory with r²SCAN.", "By direction, the solution came to 1.02 W/(m K) along a, 1.30 along b and 1.06 along c, and its principal values are 0.77, 1.21 and 1.67. The lowest lies 44° from a.", "The heat capacity is 2.62 MJ/(m³ K). In displacements as large as classical thermal motion's, the cubic forces are 25% of the harmonic ones. The strongest bonds set that figure, which says little of a loosely held atom. Over all the modes, most of which carry little heat, the phonons' widths are on average 18.1% of their frequencies, and would be 5.6% without four-phonon scattering. Four-phonon collisions make 39% of the scattering of those that carry the heat.", "Half of the heat is carried by phonons below 45 cm⁻¹, and nine tenths below 193, in a spectrum that reaches 3411 and whose widest gap runs from 1693 to 3271. Half is carried by free paths of over 3.7 nm, in modes that hold 0.79% of the heat capacity. Half is carried by phonons that are faster than 2.1 km/s, and half by those that live longer than 1.3 ps. These medians follow whichever modes still carry the heat, so more scattering can raise them. Those figures are of the mean over directions. In the worst one, half of the heat is carried by modes that hold 0.51% of the heat capacity, and the carriers' velocities have a median component that way of 1.4 km/s, and their lifetimes a median of 1.4 ps. In the best, those are 0.54%, 1.4 km/s and 1.3 ps.", "By frequency, in steps of 50 cm⁻¹ from zero, the shares of the heat are 57, 25, 5, 2, 1, 0, 1, 1 and 1%, with 4% above 450. By branch, counted from the lowest at each wavevector, the first 6 carry 26, 28, 18, 4, 3 and 2%, and the other 51 together 19%.", "These are the 8 modes with the largest shares of the heat on this mesh of 343 wavevectors, each with its number of equivalent wavevectors, its frequency, speed and lifetime, and their joint share: branch 3 at q = (0, 0, 1/7), ×2, 30 cm⁻¹, 4.3 km/s, 3.3 ps, 2.4%; branch 2 at q = (0, 0, 1/7), ×2, 17 cm⁻¹, 2.5 km/s, 9.6 ps, 2.3%; branch 1 at q = (1/7, 0, 0), ×2, 16 cm⁻¹, 1.9 km/s, 13 ps, 2.2%; branch 1 at q = (1/7, −1/7, 0), ×2, 18 cm⁻¹, 2.1 km/s, 8.3 ps, 1.9%; branch 3 at q = (0, 1/7, 0), ×2, 42 cm⁻¹, 4.4 km/s, 2.1 ps, 1.9%; branch 1 at q = (0, 0, 1/7), ×2, 13 cm⁻¹, 1.8 km/s, 16 ps, 1.8%; branch 3 at q = (0, 1/7, −1/7), ×2, 35 cm⁻¹, 4.0 km/s, 2.2 ps, 1.7%; branch 3 at q = (1/7, −1/7, 0), ×2, 46 cm⁻¹, 4.3 km/s, 1.8 ps, 1.6%. The modes nearest Γ also stand for the longer waves that the mesh misses, so their shares, and those of the lowest frequencies, depend on the mesh. The four-phonon rates are sampled at random, so the lifetime and share of a mode that is scattered mostly that way can be far off.", "It would be 29% higher without four-phonon scattering, the same with one isotope of each element, and the same by relaxation times, which treat every collision as resisting the flow. Tunnelling between modes gives 68% of it, or 0.83 W/(m K), which is left out of the shares of the heat above. Our own correction for the longest sound waves, which phono3py's mesh samples poorly, gives 5% of the conductivity. In grains of 100 nm, whose walls scatter every phonon, it is 1.19 W/(m K), or 98% as much. That includes 0.83 W/(m K) of tunnelling, which was calculated again with the walls' scattering added to the modes' widths. Of the heat in those grains, tunnelling aside, half is carried below 46 cm⁻¹ and nine tenths below 215, and the lowest three branches carry 70%. With tunnelling, the conductivity within such a grain is 0.99 W/(m K) along a, 1.28 along b and 1.04 along c. Tunnelling isn't calculated again for the mean values without four-phonon scattering and with one isotope of each element, but is held at 0.83 W/(m K).", "By the fitted force constants, the lowest optical mode at Γ is 61 cm⁻¹, with 37% of its kinetic energy on K, 36% on O (12% on O4) and 26% on Cr; and the lowest mode of the waves that double the cell, at q = (0, 0, 1/2), is 30 cm⁻¹, moving the atoms mostly along a, with 33% of its kinetic energy on Cd, 31% on O, 21% on Cr and 15% on K. Under 40 cm⁻¹ the fit can be off by tens of cm⁻¹, and can hide a weak instability. A mode can be low because its atoms are heavy, so these shares needn't show which atom is held most loosely.", "At 600 K its phonons are strongly damped. Heat then also shifts their frequencies, which is left out, and can change the value by a third or more. The widths and the four-phonon share may be too high, and the conductivity too low, since the crystal has stiff bonds, with phonons up to 3411 cm⁻¹, and where such bonds swing, as in a molecular ion, this method can overstate four-phonon scattering. Hydrogen's zero-point motion is large, and its effect on the force constants is left out. In our test, r²SCAN gave LiH 1.5 times its measured conductivity, and NaH 3 times a pressed pellet's.", "A separate calculation of its harmonic spectrum, by frozen waves, found no imaginary mode at its own wavevectors."]}, "run_times": {"this_property": ["Drawing of randomly displaced supercells: 3 s on 4 vCPUs (AMD EPYC).", "r²SCAN single point, 122 runs: from 7 s (76 atoms, 4 k-points) to 22 s (95 atoms, 9 k-points) on 16 vCPUs (AMD EPYC), summing to 25 min.", "r²SCAN single point, 24 runs: from 17 s (57 atoms, 4 k-points) to 24 s (95 atoms, 2 k-points) on 4 vCPUs (AMD EPYC), summing to 8.2 min.", "r²SCAN DFPT permittivity and Born charges with their ground state (19 atoms, 48 k-points, further k-points of its own for the field's response): 18 s on 16 vCPUs (AMD EPYC).", "phono3py and FourPhonon, phonon Boltzmann transport with three-phonon scattering and randomly sampled four-phonon processes, after a fit of force constants to given forces (19 atoms, 343 three-phonon q-points): 16 min on 16 vCPUs (AMD EPYC).", "Together these used 11 vCPU-hours."]}}